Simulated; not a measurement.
{"formula": "Fe2IrSi", "space_group": "P4mm", "property": "orbital make-up of the electronic states", "method": {"name": "r²SCAN, with Löwdin's projections of the states", "program": "our DFT code", "known_error": "In our tests on 61 crystals, our DFT code and VASP agreed within 0.05 eV on a centre and 1 point on a share nine times in ten, but another choice of orbitals often changes a share by 10 to 60% of itself, and typically moves a centre by 0.1 eV, or by 0.3 for an early metal's d and 0.7 for a metal's p."}, "notes": ["Our DFT code projects the states on free atoms' orbitals, made orthogonal by Löwdin's method, and our own script averages over energy, so counts and shares are approximate.", "A shell's centre is the mean energy of the middle 80% of its filled states, over all its element's atoms, and its marks are the means around their 10% and 90% points. Its count includes its share of the bonds, so a formally empty shell has one too.", "Energies are from the Fermi level, and states are counted down to −12 eV, or −17 for Si 3p. A shell may have gaps between its marks, so its centre is a mean and needn't be a level. Weight in a distant band can pull a mark far out, and the centre too.", "Densities of states are of both spins, and are converged to about 5%, except beside narrow peaks and in dips. Those at the Fermi level are averaged over about 0.1 eV, so beside a steep edge they take in its tail.", "The rest of the states lies in shells that aren't named, such as most elements' outer s, or in no orbital, as between the atoms. Most metals' empty p shells aren't projected on, so their neighbours' counts and shares take in part of that weight.", "These states are calculated without spin–orbit coupling, which would split Ir 5d.", "The remaining notes are on the crystal's structure and ground state.", "r²SCAN puts the magnetic metals Cr, Fe and Co too low in energy beside many of their compounds, so one that has been made can seem unstable, most of all where that element is among its competing phases.", "r²SCAN can give a metal moments that are too large, or that the real one lacks, and can choose the wrong order."], "values": {"filled_shells": {"Fe 3d": {"electrons_per_atom": 6.8, "centre_eV": -2.82, "lower_mark_eV": -5.3, "upper_mark_eV": -0.9}, "Ir 5d": {"electrons_per_atom": 8.1, "centre_eV": -3.94, "lower_mark_eV": -6.9, "upper_mark_eV": -1.4}, "Si 3p": {"electrons_per_atom": 2.9, "centre_eV": -5.55, "lower_mark_eV": -9.3, "upper_mark_eV": -1.9}}, "states_at_the_fermi_level_per_eV_per_atom": 0.3, "mean_states_per_eV_per_atom_in_ranges_from_the_fermi_level": {"−1.5 to 0 eV": 0.78, "−0.3 to 0 eV": 0.27, "0 to 0.3 eV": 0.33, "0 to 1.5 eV": 0.64}, "shares_at_the_fermi_level_percent": {"Fe 3d": 54, "Ir 5d": 19, "Si 3p": 10, "the rest": 16}, "states_at_the_fermi_level_per_eV_per_atom_of_its_element": {"Fe 3d": 0.33, "Ir 5d": 0.23, "Si 3p": 0.12}}, "structure": {"cell": {"a": 2.894, "c": 5.769}, "sites": [["Fe", "1a", 0, 0, 0], ["Fe", "1b", 0.5, 0.5, 0.2266], ["Ir", "1a", 0, 0, 0.5207], ["Si", "1b", 0.5, 0.5, 0.7726]], "relaxed_in": "r²SCAN", "starting_structure": "a calculated one from the Alexandria database"}, "ground_state": {"method": "r²SCAN", "program": "our DFT code", "energy_above_hull_meV_per_atom": 78, "magnetic_order": "ferromagnetic"}, "notes_on_the_results": {"notes": ["Within 1.5 eV of the Fermi level the density of states, per eV and atom and averaged over about 0.1 eV, is highest (1.28) at −1.20 eV. Within 1.5 eV of the Fermi level it is lowest (0.26) at −0.20 eV.", "The remaining notes are on the crystal's structure and ground state.", "The crystal lies 78 meV per atom above another structure of this formula, one from our own calculations in space group P4/nmm."]}, "run_times": {"this_property": ["Our DFT code, r²SCAN single point with density of states (4 atoms, 864 k-points, 6,348-point k-mesh for the density of states, spin-polarised): 2.4 min on 4 vCPUs (Intel Xeon)."]}}